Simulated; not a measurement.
{"formula": "Ba5SrO6", "space_group": "C2/m", "property": "refractive index and optical absorption", "method": {"name": "r²SCAN by independent particles, moved to HSE06's gap, without excitons, local fields, phonons or spin–orbit coupling", "program": "dft", "known_error": "In our tests on 54 crystals with direct gaps over 1.2 eV, it missed the refractive index measured below the gap by 3% on average, while Abbe numbers were about a quarter too high, and absorption near the edge was often only half the measured."}, "notes": ["The onsets share the error of HSE06's gap. In our tests on 150 semiconductors to which it gave 1 to 4 eV, HSE06 missed the measured gap by 0.3 eV on average, and was up to about 1 eV too narrow in ionic ones.", "Coordinates of k are in the reciprocal axes of the conventional cell.", "The remaining notes are on the crystal's structure and ground state.", "The gap in r²SCAN is typically 20 to 30% too narrow, by our tests."], "values": {"refractive_index_at_long_wavelengths": 1.91, "electronic_permittivity": 3.64, "refractive_index_at_589_nm": 1.95, "birefringence_at_long_wavelengths": 0.001, "birefringence_at_589_nm": 0.001, "abbe_number": 28, "onset_of_direct_absorption_at_1_per_μm_eV": 3.67, "onset_above_band_gap_eV": 0.19, "onset_of_direct_absorption_at_10_per_μm_eV": 4.91, "direct_absorption_at_589_nm_per_μm": 0, "efficiency_of_an_ideal_solar_cell_0.5_μm_thick_by_direct_absorption_percent": 0.6}, "structure": {"cell": {"a": 6.717, "b": 11.636, "c": 6.706, "beta": 109.49}, "sites": [["Ba", "2a", 0, 0, 0], ["Ba", "4g", 0, 0.3355, 0], ["Ba", "4h", 0, 0.1672, 0.5], ["Sr", "2d", 0, 0.5, 0.5], ["O", "4i", 0.2611, 0, 0.7451], ["O", "8j", 0.2415, 0.3398, 0.7441]], "relaxed_in": "r²SCAN", "starting_structure": "a calculated one from the Alexandria database"}, "ground_state": {"method": "r²SCAN", "program": "dft", "energy_above_hull_meV_per_atom": 13, "magnetic_order": "none"}, "notes_on_the_results": {"notes": ["Every transition is moved up by 0.96 eV, which makes the least direct gap 3.48 eV, as in HSE06. That is also its band gap.", "The transition across r²SCAN's least direct gap, at the zone-boundary point k = (0, 1, 0), is forbidden or nearly so: its Kane energy 2|p|²/m is under 0.01 eV. No transition at that point up to 3.0 eV higher has a mean Kane energy of 1 eV.", "The polarisations' onsets lie close together: their spread, from where one reaches 1 per μm to where all do, is 0.06 eV.", "Up to 10 eV, the mean ε₂, smoothed, has peaks of 4.5 at 8.2 eV and 5.3 at 9.5 eV."]}, "run_times": {"this_property": ["HSE06 single point with band energies (12 atoms, 36 k-points, bands at 1 k-point): 32 s on 16 vCPUs (AMD EPYC).", "r²SCAN single point with independent-particle optics, 2 runs (12 atoms, 80 k-points): 11 s (1 k-point for the optics, 53 empty bands) and 6.2 min (78 empty bands) on 4 vCPUs (AMD EPYC).", "Together these used 34 vCPU-minutes."]}}